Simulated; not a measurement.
{"formula": "NaTlMoBr6", "space_group": "P-31c", "property": "effective masses", "method": {"name": "r²SCAN+U+rVV10 without spin–orbit coupling or phonons, as the bare bands' conductivity masses, averaged over each edge's carriers at 300 K", "program": "The DFT code and BoltzTraP2 26.3.1"}, "notes": ["A carrier's mass is the harmonic mean over directions.", "The distance to the next band is the least at one k-point, among the states within 0.1 eV of the edge.", "Spin–orbit coupling on its heavy atoms can change the masses markedly.", "The moments are held in their order, which a real crystal may have lost at 300 K. Another order, even of nearly the same energy, can halve or double a heavy mass.", "These masses can depend strongly on the U, and with the same U two codes differed by a quarter in one of our tests. Real carriers in such a crystal may hop as small polarons, which are left out.", "Coordinates of k are in the reciprocal axes of the conventional cell.", "The remaining notes are on the crystal's structure and ground state.", "r²SCAN+U+rVV10 can choose the wrong magnetic order, or give one to a crystal that really has none."], "caution": "Some of these results are doubtful; see the notes after them.", "values": {"electron_mass_mₑ": 27, "electron_masses_by_direction_mₑ": {"in the ab plane": 26, "along c": 30}, "electron_density_of_states_mass_mₑ": 16, "effective_density_of_conduction_states_at_300_K_per_cm3": 1.6e+21, "conduction_bottom_at": "L", "distance_to_the_next_conduction_band_of_its_spin_eV": 2.04, "hole_mass_mₑ": 3.3, "hole_masses_by_direction_mₑ": {"in the ab plane": 2.6, "along c": 6.3}, "hole_density_of_states_mass_mₑ": 8.4, "effective_density_of_valence_states_at_300_K_per_cm3": 6.2e+20, "valence_top_at": "near k = (0.23, 0, 0.5)", "distance_to_the_next_valence_band_of_its_spin_eV": 0.7}, "structure": {"cell": {"a": 7.194, "c": 12.134}, "sites": [["Na", "2c", "1/3", "2/3", 0.25], ["Tl", "2a", 0, 0, 0.25], ["Mo", "2d", "2/3", "1/3", 0.25], ["Br", "12i", 0.0358, 0.3731, 0.6242]], "relaxed_in": "r²SCAN+U+rVV10 (U = 2.7 eV on Mo)", "starting_structure": "a calculated one from the Alexandria database"}, "ground_state": {"method": "r²SCAN+U+rVV10", "program": "dft", "energy_above_hull_meV_per_atom": 26, "magnetic_order": "antiferromagnetic"}, "notes_on_the_results": {"notes": ["The valence band comes within 0.02 eV of its top at a point near k = (0.25, −0.04, 0.5) too.", "The gap of these bands, 0.66 eV, is well under HSE06's, 1.16, so their edges may be other states than the real ones, or have other shapes.", "The remaining notes are on the crystal's structure and ground state.", "The crystal's relaxation moved far from the starting structure.", "The gap in r²SCAN+U+rVV10 may be too narrow, but a U on Mo or W can also open a gap in a crystal that is really a metal."], "on_the_method": {"known_error": "We have no test on magnets or on bands as narrow as its electrons' and holes', whose masses depend strongly on the functional and the U, and whose real carriers often hop as small polarons."}}, "run_times": {"this_property": ["r²SCAN+U+rVV10 single point with band energies, 6 runs (18 atoms, 75 k-points, spin-polarised): from 54 s (bands at 1 k-point) to 3.6 min (bands at 320 k-points) on 16 vCPUs, summing to 13 min.", "BoltzTraP2, band interpolation and Boltzmann transport (18 atoms, 4 bands, 567 irreducible k-points): 5 s on 4 vCPUs (AMD EPYC).", "Together these used 3.5 vCPU-hours."]}}